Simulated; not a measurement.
{"formula": "RbOH", "space_group": "Cmc2_1", "property": "Seebeck coefficient against doping and temperature", "of": {"carriers": "electrons"}, "method": {"name": "Boltzmann equation at a constant relaxation time, on r²SCAN's bands with spin–orbit coupling", "program": "The DFT code and BoltzTraP2 26.3.1", "known_error": "In our only tests with gaps over 1 eV in r²SCAN, on three oxides and TiCoSb, whose gaps reach 2.2 eV, it fell short of all 14 measured coefficients, typically by a third."}, "notes": ["BoltzTraP2 interpolated the bands from 141 k-points that symmetry leaves distinct, and misses further points near the edges by about 1 meV.", "Each mass is that of one parabolic band with as many electrons and the same conductivity or Seebeck coefficient.", "The values without an axis are for grains of all orientations side by side.", "While one sign of carrier conducts, the coefficient depends on how the relaxation time changes with energy, and not on its length. The second set of values has scattering in proportion to the density of states, which in doped crystals missed measurements by more, nearly always falling short, and sometimes had the wrong sign.", "The highest power factor is sought among the dopings of 10¹⁷ to 10²¹ per cm³ that give the coefficient the carriers' own sign, and leave the Fermi level within 0.5 eV of the gap.", "Doping only moves the Fermi level in the static crystal's bands, which is crude at 10²¹ per cm³. Phonon drag and polarons are left out, and whether the crystal can be so doped or so heated isn't calculated.", "The remaining notes are on the crystal's structure and ground state.", "The gap in r²SCAN is typically 20 to 30% too narrow, by our tests."], "caution": "Some of these results are doubtful; see the notes after them.", "values": {"net_doping_per_cm3": [1e+18, 1e+19, 1e+20, 1e+21], "seebeck_coefficient_microvolt_per_K": {"300 K": [-380, -191, -57, null], "600 K": [-470, -275, -107, null], "900 K": [-523, -326, -146, null]}, "seebeck_coefficient_with_scattering_by_density_of_states_microvolt_per_K": {"300 K": [-331, -150, -37, null], "600 K": [-422, -229, -74, null], "900 K": [-474, -279, -106, null]}, "seebeck_coefficient_by_axis_microvolt_per_K": {"a": {"300 K": [-380, -191, -57, null], "600 K": [-469, -275, -107, null], "900 K": [-523, -326, -146, null]}, "b": {"300 K": [-380, -192, -58, null], "600 K": [-470, -275, -107, null], "900 K": [-523, -327, -147, null]}, "c": {"300 K": [-380, -191, -57, null], "600 K": [-470, -275, -107, null], "900 K": [-523, -326, -146, null]}}, "conductivity_over_relaxation_time_1e18_per_ohm_m_s": {"300 K": [0.067, 0.67, 6.4, null], "600 K": [0.066, 0.66, 6.4, null], "900 K": [0.064, 0.64, 6.2, null]}, "conductivity_over_relaxation_time_by_axis_1e18_per_ohm_m_s": {"a": {"300 K": [0.069, 0.68, 6.5, null], "600 K": [0.067, 0.67, 6.4, null], "900 K": [0.065, 0.65, 6.3, null]}, "b": {"300 K": [0.067, 0.67, 6.4, null], "600 K": [0.065, 0.65, 6.3, null], "900 K": [0.064, 0.64, 6.2, null]}, "c": {"300 K": [0.067, 0.66, 6.4, null], "600 K": [0.065, 0.65, 6.3, null], "900 K": [0.064, 0.64, 6.2, null]}}, "fermi_level_above_the_conduction_band_bottom_eV": {"300 K": [-0.05, 0.02, 0.18, null], "600 K": [-0.15, -0.02, 0.17, null], "900 K": [-0.28, -0.09, 0.15, null]}, "conductivity_mass_in_electron_masses": {"300 K": [0.42, 0.42, 0.44, null], "600 K": [0.43, 0.43, 0.44, null], "900 K": [0.44, 0.44, 0.45, null]}, "seebeck_mass_in_electron_masses": {"300 K": [0.41, 0.41, 0.42, null], "600 K": [0.42, 0.42, 0.42, null], "900 K": [0.42, 0.42, 0.42, null]}, "highest_power_factor_over_relaxation_time_1e10_W_per_m_K2_s": {"300 K": 2.7, "600 K": 7.4, "900 K": 13}, "doping_at_that_power_factor_per_cm3": {"300 K": 2e+19, "600 K": 7e+19, "900 K": 1e+20}, "seebeck_coefficient_at_that_power_factor_microvolt_per_K": {"300 K": -129, "600 K": -130, "900 K": -134}, "gap_of_these_bands_eV": 4.33}, "structure": {"cell": {"a": 4.121, "b": 10.845, "c": 4.217}, "sites": [["Rb", "4a", 0, 0.1381, 0], ["O", "4a", 0, 0.3995, 0.0232], ["H", "4a", 0, 0.4656, 0.8678]], "relaxed_in": "r²SCAN", "starting_structure": "a calculated one from the Materials Project"}, "ground_state": {"method": "r²SCAN", "program": "dft", "energy_above_hull_meV_per_atom": 0, "magnetic_order": "none"}, "notes_on_the_results": {"notes": ["The bands have a gap of 4.33 eV, against a gap of 4.33 eV without spin–orbit coupling.", "Within 0.3 eV of their bottom, the conduction bands have minima at Γ (one valley).", "A null Seebeck coefficient at one doping is where the Fermi level would lie over 0.5 eV beyond the gap, which wasn't calculated."]}, "run_times": {"this_property": ["r²SCAN+SOC single point with band energies, 2 runs (6 atoms, 120 k-points): 6 s (bands at 80 k-points) and 9 s (bands at 62 k-points) on 16 vCPUs (AMD EPYC).", "r²SCAN+SOC single point with band energies (6 atoms, 120 k-points, bands at 27 k-points): 10 s on 4 vCPUs (AMD EPYC).", "BoltzTraP2, band interpolation and Boltzmann transport (6 atoms, 10 bands, 141 irreducible k-points): 8 s on 4 vCPUs (AMD EPYC).", "BoltzTraP2, band interpolation and search for valleys (6 atoms, 10 bands, 141 irreducible k-points): 6 s on 4 vCPUs (AMD EPYC).", "Together these used 5.6 vCPU-minutes."]}}